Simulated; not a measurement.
{"formula": "C13H13NO6", "space_group": "P-1", "property": "effective masses", "method": {"name": "r²SCAN+rVV10 without spin–orbit coupling or phonons, as the bare bands' conductivity masses, averaged over each edge's carriers at 300 K", "program": "The DFT code and BoltzTraP2 26.3.1"}, "notes": ["A carrier's mass is the harmonic mean over directions.", "The distance to the next band is the least at one k-point, among the states within 0.1 eV of the edge.", "Values are capped at 50 mₑ. A heavier mass is only rough, and the interpolation's noise can make it far too light.", "Coordinates of k are in the reciprocal axes of the conventional cell.", "The remaining notes are on the crystal's structure and ground state.", "In a crystal of molecules, the gap in r²SCAN+rVV10 was typically 35 to 45% narrower than by G₀W₀ in our tests."], "structure": {"cell": {"a": 8.013, "b": 8.286, "c": 10.231, "alpha": 85.71, "beta": 74.16, "gamma": 68.45}, "sites": [["C", "2i", 0.0028, 0.2553, 0.0084], ["C", "2i", 0.0053, 0.8628, 0.8943], ["C", "2i", 0.0415, 0.274, 0.47], ["C", "2i", 0.152, 0.0153, 0.1572], ["C", "2i", 0.1545, 0.058, 0.2978], ["C", "2i", 0.1588, 0.305, 0.9363], ["C", "2i", 0.1586, 0.3763, 0.8069], ["C", "2i", 0.1916, 0.8733, 0.8332], ["C", "2i", 0.3037, 0.2954, 0.9926], ["C", "2i", 0.3018, 0.4282, 0.7332], ["C", "2i", 0.3705, 0.9842, 0.6571], ["C", "2i", 0.4471, 0.3476, 0.9201], ["C", "2i", 0.4455, 0.4107, 0.7908], ["H", "2i", 0.0249, 0.1749, 0.5429], ["H", "2i", 0.0781, 0.6062, 0.5034], ["H", "2i", 0.0435, 0.3906, 0.765], ["H", "2i", 0.1255, 0.677, 0.0211], ["H", "2i", 0.1484, 0.8844, 0.1626], ["H", "2i", 0.1691, 0.2964, 0.465], ["H", "2i", 0.2863, 0.0049, 0.0879], ["H", "2i", 0.301, 0.2554, 0.0959], ["H", "2i", 0.3041, 0.4816, 0.6333], ["H", "2i", 0.3461, 0.0724, 0.5748], ["H", "2i", 0.4277, 1.0311, 0.7247], ["H", "2i", 0.4637, 0.8544, 0.6177], ["H", "2i", 0.443, 0.6591, 0.0355], ["O", "2i", 0.0473, 0.2222, 0.337], ["O", "2i", 0.1907, 0.9792, 0.728], ["O", "2i", 0.2455, 0.9556, 0.3655], ["O", "2i", 0.2704, 0.5627, 0.236], ["O", "2i", 0.3314, 0.7945, 0.8702], ["O", "2i", 0.415, 0.4608, 0.3918], ["N", "2i", 0.4033, 0.5341, 0.284]], "relaxed_in": "r²SCAN+rVV10", "starting_structure": "a measured one from the Crystallography Open Database"}, "values": {"electron_mass_mₑ": 7.5, "electron_masses_by_direction_mₑ": {"at 11° from [110]": 3.5, "at 9° from [1−10]": 10, "at 3° from the normal to the ab plane": "over 50"}, "electron_density_of_states_mass_mₑ": 9.1, "effective_density_of_conduction_states_at_300_K_per_cm3": 6.9e+20, "conduction_bottom_at": "near k = (−0.16, 0.25, 0.36)", "distance_to_the_next_conduction_band_eV": 0.08, "hole_mass_mₑ": 3.9, "hole_masses_by_direction_mₑ": {"at 11° from b": 1.9, "at 17° from the normal to the bc plane": 4.7, "at 2° from the normal to the ab plane": 32}, "hole_density_of_states_mass_mₑ": 3.9, "effective_density_of_valence_states_at_300_K_per_cm3": 1.9e+20, "valence_top_at": "zone-boundary point k = (0.5, 0.5, 0)", "distance_to_the_next_valence_band_eV": 0.28}, "ground_state": {"method": "r²SCAN+rVV10", "program": "dft", "energy_above_hull_meV_per_atom": 326, "magnetic_order": "none"}, "notes_on_the_results": {"notes": ["Electrons, whose edge lies at a point near k = (−0.16, 0.25, 0.36): 3.45 mₑ at 11° from [110], 10.4 at 9° from [1−10] and 63 at 3° from the normal to the ab plane, with a harmonic mean of 7.47. Their density-of-states mass, with all bands and valleys, is 9.07 mₑ. At the edge's own wavevector, the next band lies 0.38 eV higher. Among the states within 0.1 eV of the edge, that vertical distance falls to about 0.08 eV.", "The remaining notes are on the crystal's structure and ground state.", "Its volume ends 8% smaller than in the measured structure from which it began. The calculation leaves out thermal and zero-point expansion."], "on_the_method": {"known_error": "We have no test on crystals of molecules or on bands as narrow as its electrons' and holes', whose masses depend strongly on the functional, and whose real carriers often hop as small polarons."}}, "run_times": {"this_property": ["r²SCAN+rVV10 single point with band energies, 5 runs (66 atoms, 18 k-points): from 10 s (bands at 1 k-point) to 65 s (bands at 320 k-points) on 16 vCPUs, summing to 2.7 min.", "BoltzTraP2, band interpolation and Boltzmann transport (66 atoms, 4 bands, 297 irreducible k-points): 2 s on 4 vCPUs (AMD EPYC).", "Together these used 43 vCPU-minutes."]}}